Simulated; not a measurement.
{"formula": "YRhGe2", "space_group": "Immm", "property": "Seebeck coefficient against doping and temperature", "of": {"carriers": "holes"}, "method": {"name": "Boltzmann equation at a constant relaxation time, on HSE06's bands with spin–orbit coupling, as our own script fitted them to its levels and r²SCAN's", "program": "The DFT code and BoltzTraP2 26.3.1", "known_error": "In our tests on five undoped semimetals at 300 K, it had the wrong sign in two, and missed the measured coefficients by 8 to 79 μV/K, while it gave another, Fe₂VAl, a false gap of about 1 eV. In later tests with the DFT code on ScAs and WSi₂, whose bands overlap by over 1 eV, it had the right signs, and missed their small coefficients by up to 7 μV/K. Our only test on a doped crystal whose bands overlap by over 0.1 eV in r²SCAN was Cu₃SbSe₄, which is really a semiconductor, and there it missed measured coefficients by up to 370 μV/K."}, "notes": ["Each mass is that of one parabolic band with as many holes and the same conductivity or Seebeck coefficient. Those are of the holes alone, and count the undoped crystal's own among them. The Seebeck mass is null where no such band was found.", "The values without an axis are for grains of all orientations side by side.", "While one sign of carrier conducts, the coefficient depends on how the relaxation time changes with energy, and not on its length. The second set of values has scattering in proportion to the density of states, which in doped crystals missed measurements by more, nearly always falling short, and sometimes had the wrong sign. Among undoped semimetals it had the measured sign in CoSi, NbP, NbAs, TaAs and ScAs, but on r²SCAN's bands not in Fe₂VAl.", "Doping only moves the Fermi level in the static crystal's bands, which is crude at 10²¹ per cm³. Phonon drag and polarons are left out, and whether the crystal can be so doped or so heated isn't calculated."], "caution": "Some of these results are doubtful; see the notes after them.", "values": {"seebeck_coefficient_microvolt_per_K": null}, "structure": {"cell": {"a": 4.271, "b": 8.854, "c": 15.916}, "sites": [["Y", "4g", 0, 0.2364, 0], ["Y", "4i", 0, 0, 0.206], ["Rh", "8l", 0, 0.2481, 0.3534], ["Ge", "4i", 0, 0, 0.4214], ["Ge", "4j", 0.5, 0, 0.0773], ["Ge", "8l", 0, 0.3464, 0.1983]], "relaxed_in": "r²SCAN", "starting_structure": "a calculated one from the Open Quantum Materials Database"}, "ground_state": {"method": "r²SCAN", "program": "dft", "energy_above_hull_meV_per_atom": 0, "magnetic_order": "none"}, "notes_on_the_results": {"notes": ["The interpolation misses further points by about 13 meV, which is more than our check allows. So the figures are only a guide, and aren't counted as this crystal's values.", "The bands are r²SCAN's, corrected by a fit to HSE06's own levels at 48 k-points. Near the edges the fit misses a point that is left out of it by about 16 meV, on average.", "The bands have an overlap of 2.12 eV, against an overlap of 1.77 eV in r²SCAN with spin–orbit coupling. A narrow gap or an overlap can change much with the method, and these results with it. HSE06 was made self-consistent on a thin k-mesh, which can widen a narrow gap by about 0.05 eV.", "Within 0.3 eV of their top, the valence bands have maxima at a point near k = (0, 0.04, 0.83) (2 valleys). Here k is in the reciprocal axes of the conventional cell. Valleys with a barrier of under 15 meV between them count as one.", "BoltzTraP2 interpolated the bands from 708 k-points that symmetry leaves distinct, and misses further points in and around the overlap by about 13 meV.", "If the real crystal has a gap, even HSE06 may leave it too narrow or closed, since the structure was relaxed without one, which can move the bonds that set it.", "The undoped crystal's own electrons and holes change the coefficient by 10 μV/K or more up to 10²¹ per cm³ at 300 K, up to 10²¹ at 600 K and up to 10²¹ at 900 K, and the second set's often at heavier doping and lower temperature too. Those values, of which some even have their sign reversed, hang on the overlap, and on giving electrons and holes the same relaxation time.", "The undoped values hang on the overlap, and the coefficient above all on the assumption that electrons and holes have the same relaxation time.", "No doping that was calculated gives the coefficient the carriers' own sign, so they have no power factor.", "The remaining notes are on the crystal's structure and ground state.", "Learned potentials relaxed some other structures of this formula and put them higher, and DFT didn't calculate them, so one may still be lower."]}, "run_times": {"this_property": ["r²SCAN+SOC single point with band energies, 15 runs (16 atoms, 192 k-points): from 31 s (bands at 6 k-points) to 1.7 min (bands at 65 k-points) on 16 vCPUs (AMD EPYC), summing to 17 min.", "Gaussian-process model of a hybrid's correction to the bands, 4 runs: 1 to 2 s each on 4 vCPUs (AMD EPYC), summing to 7 s.", "HSE06+SOC single point with band energies, 7 runs (16 atoms, 16 k-points, bands at 6 k-points, light settings): 72 s to 2.0 min each on 32 vCPUs (AMD EPYC), summing to 10 min.", "BoltzTraP2, band interpolation and Boltzmann transport (16 atoms, 21 bands, 708 irreducible k-points): 23 s on 4 vCPUs (AMD EPYC).", "BoltzTraP2, band interpolation and search for valleys (16 atoms, 21 bands, 708 irreducible k-points): 14 s on 4 vCPUs (AMD EPYC).", "Together these used 9.8 vCPU-hours."]}}